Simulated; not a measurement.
{"formula": "TlCu5V3O13", "space_group": "P-1", "property": "altermagnetism and spin splitting", "method": {"name": "r²SCAN+U (U = 3 eV on Cu and 1 eV on V)", "program": "dft", "known_error": "Its classing of a given order agreed with a second analysis for all 137 antiferromagnets in our tests, so it is as sure as the calculated order and structure."}, "notes": ["These values belong to the calculated collinear order, which may well not be the real one, and another order would have others.", "In the calculated order, spins are opposed in all of the Cu2–Cu4 pairs at 2.91 Å and in none of the Cu1–Cu2 pairs at 2.94 Å. An element's sites are numbered as they come in the structure. The real crystal's pattern can be another.", "The values leave out spin–orbit coupling.", "The remaining notes are on the crystal's structure and ground state.", "In our tests on ten oxides and oxychlorides of divalent Cu, the gap in r²SCAN with a U missed measured ones by 0.4 eV on average, and was from 1.0 too narrow to 0.4 too wide.", "r²SCAN+U can choose the wrong magnetic order, or give one to a crystal that really has none.", "Where Cu is beyond divalent, the gap and the moments can be false: r²SCAN with a U gave both to LaCuO₃, whose films are paramagnetic metals (Wang et al., arXiv:2504.07369, 2025)."], "caution": "The crystal's structure or ground state is in some doubt; see the notes after the results.", "structure": {"cell": {"a": 6.095, "b": 8.252, "c": 10.757, "alpha": 97.68, "beta": 92.21, "gamma": 90.33}, "sites": [["Tl", "2i", 0.2483, 0.019, 0.4053], ["Cu", "2i", 0.0006, 0.6033, 0.7723], ["Cu", "2i", 0.2345, 0.1109, 0.1086], ["Cu", "2i", 0.2564, 0.3087, 0.6474], ["Cu", "2i", 0.268, 0.3562, 0.9398], ["Cu", "2i", 0.4936, 0.3945, 0.2324], ["V", "2i", 0.242, 0.62, 0.4936], ["V", "2i", 0.256, 0.6831, 0.1185], ["V", "2i", 0.2565, 0.9742, 0.7901], ["O", "2i", 0.0086, 0.7248, 0.4667], ["O", "2i", 0.0192, 0.6274, 0.1864], ["O", "2i", 0.0285, 0.8468, 0.7811], ["O", "2i", 0.241, 0.3441, 0.1187], ["O", "2i", 0.2416, 0.8826, 0.1129], ["O", "2i", 0.2465, 0.549, 0.6558], ["O", "2i", 0.2559, 0.4602, 0.3817], ["O", "2i", 0.2515, 0.0794, 0.6658], ["O", "2i", 0.2669, 0.5912, 0.9658], ["O", "2i", 0.2673, 0.1166, 0.9238], ["O", "2i", 0.4567, 0.7418, 0.4792], ["O", "2i", 0.4781, 0.847, 0.7804], ["O", "2i", 0.4937, 0.365, 0.8002]], "relaxed_in": "r²SCAN+U (U = 3 eV on Cu and 1 eV on V)", "starting_structure": "a measured one from the Crystallography Open Database"}, "values": {"is_altermagnet": false, "largest_spin_moment_within_a_sphere_μB": 0.72}, "ground_state": {"method": "r²SCAN+U", "program": "dft", "energy_above_hull_meV_per_atom": 3, "magnetic_order": "antiferromagnetic", "kind_of_order_is_decided_in_this_method": false}, "notes_on_the_results": {"notes": ["It isn't an altermagnet, since an inversion takes one spin's atoms to the other's, which makes the two spins' bands the same at every k-point. None of the orders that were searched is one.", "The remaining notes are on the crystal's structure and ground state.", "The magnetic order is undecided, since the lowest states are too close to rank with confidence.", "The gap depends on the order: in r²SCAN+U and on the same k-points, another state, with a net moment of 1.0 μB per formula unit, has a gap that is 0.09 eV narrower."]}}